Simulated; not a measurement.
{"formula": "KBaNpO4", "space_group": "I4mm", "property": "relaxed structure and formation energy", "method": {"name": "r²SCAN", "program": "dft", "known_error": "On compounds of Pa to Cm in our tests, with or without rVV10, it missed over 50 measured formation enthalpies by 0.07 to 0.08 eV per atom and 147 volumes by 2.2% on average."}, "notes": ["A learned potential took the relaxation's first steps, and DFT finished it. No distortion of lower symmetry was looked for, except any that an order of spins or orbitals brings, so the crystal may be unstable against one.", "The values with spin–orbit coupling rest on a further run, with no atom moved and the spins started along c. All the others leave it out. With Pa to Cm we haven't tested the coupling's effect on the formation energy against measurement, and it can differ much between functionals and between programs.", "The hull is built from a list of measured and predicted phases of these elements, in the same method. Most of those were relaxed by a learned potential and then loosely by DFT, which in a few left the potential's cell as it was.", "In our tests the cohesive energies of Th to Cm missed by up to 1 eV per atom.", "A label such as O1 counts that element's sites, in the structure's order.", "The formation energy is relative to bcc K, bcc Ba, α-Np and O₂ molecules.", "Our list of phases has no other structure of this formula, so none was compared.", "A partly filled 5f shell has several states in r²SCAN, and a calculation can end in one that is up to 0.1 eV per atom above the lowest, with another gap and another ranking of the magnetic orders.", "The moments on neptunium are the spins alone, without the orbital moment, which opposes the spin and is usually as large or larger. The real moments on neptunium, and their order, may be quite different, or they may vanish.", "Neptunium has no stable isotope, so this crystal is radioactive.", "With spin–orbit coupling a gap in r²SCAN is usually too narrow, so it needn't be nearer the real one than the gap without.", "r²SCAN can choose the wrong magnetic order, or give one to a crystal that really has none."], "caution": "Some of these results are doubtful; see the notes after them.", "values": {"formation_energy_eV_per_atom": -3.009, "energy_above_hull_meV_per_atom": 0, "cohesive_energy_eV_per_atom": 5.67, "band_gap_eV": 0.62, "gap_is_direct": false, "least_direct_gap_eV": 1.07, "density_g_per_cm3": 6.22, "volume_Å3_per_atom": 18.22, "magnetic_order": "ferromagnetic", "kind_of_order_is_decided_in_this_method": false, "net_moment_μB_per_formula_unit": 2.0, "formation_energy_with_spin_orbit_eV_per_atom": -3.03, "band_gap_with_spin_orbit_eV": 0.45, "dimensions_of_bonding": 3, "is_polar": true, "nearest_neighbours_Å": {"Np–O": 2.0, "Ba–O": 2.6, "K–O": 2.66}, "neighbours": {"K": "9 O (1 at 2.66, 4 at 2.99 and 4 at 3.12 Å)", "Ba": "9 O (1 at 2.60, 4 at 2.85 and 4 at 3.12 Å)", "Np": "6 O (1 at 2.00, 1 at 2.03 and 4 at 2.21 Å) [NpO₆ octahedron, uneven bonds, angles 86 to 94°]", "O1": "1 Np at 2.00 Å, 1 Ba at 2.60 Å and 4 K at 3.12 Å", "O2": "1 Np at 2.03 Å, 1 K at 2.66 Å and 4 Ba at 3.12 Å", "O3": "2 Np at 2.21 Å (172° apart), 2 Ba at 2.85 Å and 2 K at 2.99 Å"}, "shortest_distances_of_other_pairs_Å": {"K–Np": 3.64, "Ba–Np": 3.68, "K–Ba": 3.81}, "lowest_mixture_of_other_formulas": [{"formula": "BaNpO3", "space_group": "Pnma", "share_of_atoms": 0.357, "formation_energy_eV_per_atom": -3.433, "structure_is_by_analogy": true}, {"formula": "Ba3NpO6", "space_group": "P2_1/c", "share_of_atoms": 0.238, "formation_energy_eV_per_atom": -3.199, "structure_is_from": "our own calculations"}, {"formula": "K4NpO5", "space_group": "P-1", "share_of_atoms": 0.238, "formation_energy_eV_per_atom": -2.373, "structure_is_by_analogy": true}, {"formula": "K2NpO4", "space_group": "I4/mmm", "share_of_atoms": 0.167, "formation_energy_eV_per_atom": -2.722, "structure_is_from": "the Materials Project"}], "energy_above_that_mixture_meV_per_atom": -2}, "structure": {"cell": {"a": 4.412, "c": 13.104}, "sites": [["K", "2a", 0, 0, 0], ["Ba", "2a", 0, 0, 0.2911], ["Np", "2a", 0, 0, 0.6425], ["O", "2a", 0, 0, 0.4897], ["O", "2a", 0, 0, 0.7974], ["O", "4b", 0, 0.5, 0.1539]], "relaxed_in": "r²SCAN", "before_relaxation": {"source": "a calculated one from the Alexandria database", "space_group": "I4mm", "cell": {"a": 4.401, "c": 13.356}, "sites": [["K", "2a", 0, 0, 0], ["Ba", "2a", 0, 0, 0.2946], ["Np", "2a", 0, 0, 0.6443], ["O", "2a", 0, 0, 0.4925], ["O", "2a", 0, 0, 0.7988], ["O", "4b", 0, 0.5, 0.1544]]}}, "notes_on_the_results": {"notes": ["Through its 9 O, Ba shares faces with 4 Ba and 4 Np, and corners with 4 Ba and 1 Np. Through its 6 O, Np shares faces with 4 Ba, and corners with 1 Ba and 4 Np (Np–O–Np 172°). That count leaves out K.", "The relaxed crystal is itself among the listed phases, one from Alexandria.", "The magnetic order is undecided, since the lowest states are too close to rank with confidence.", "The gap depends on the order: in r²SCAN and on the same k-points, another state, with opposed spins and no net moment, has a gap that is 0.31 eV wider.", "A distortion to a lower symmetry strains the crystal by up to 0.4% and shifts atoms by up to 0.05 Å, which is averaged out in the structure that is given.", "The band gap is indirect, from Γ to the zone-boundary point k = (0.5, 0.5, 0). Both edges of the gap belong to the majority spin. The least direct gap within one spin lies at a point near k = (0.17, 0, 0.91). r²SCAN puts the filled 5f levels of neptunium too high and the empty ones too low, so the real gap may be much wider than r²SCAN's, as it was by 1.5 to 2 eV in our tests of three dioxides. Here k is in the reciprocal axes of the conventional cell."]}, "run_times": {"relaxation_and_ground_state": ["The learned potential PET-OMat, first guess at the structure, which DFT may not use (7 atoms): 10 s on 4 vCPUs (Intel Xeon).", "r²SCAN single point, 10 runs: from 17 s (7 atoms, 243 k-points, light settings) to 2.7 min (7 atoms, 288 k-points, spin-polarised) on 4 vCPUs (Intel Xeon), summing to 11 min.", "r²SCAN single point, 6 runs (14 atoms, spin-polarised): from 14 s to 92 s (both of those: 144 k-points, light settings) on 16 vCPUs (Intel Xeon), summing to 4.9 min.", "r²SCAN relaxation, 3 runs (spin-polarised): from 67 s (7 atoms, 288 k-points, 6 steps) to 5.7 min (14 atoms, 100 k-points, 9 steps) on 16 vCPUs (Intel Xeon), summing to 12 min.", "r²SCAN single point with band energies, 2 runs (7 atoms, 288 k-points, spin-polarised): 45 s (bands at 23 k-points) and 68 s (bands at 262 k-points) on 16 vCPUs (Intel Xeon).", "r²SCAN single point with band energies (7 atoms, 96 k-points, bands at 16 k-points, spin-polarised): 82 s on 4 vCPUs (Intel Xeon).", "r²SCAN+SOC single point with band energies, 2 runs (7 atoms, 96 k-points): 1.8 min (bands at 16 k-points) and 2.5 min (with a search for the band edges over many further k-points) on 16 vCPUs (Intel Xeon).", "Together these used 6.9 vCPU-hours."]}}